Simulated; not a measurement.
{"conductor": "Mo2N (fcc metal with ordered N in half of its octahedral holes)", "space_group": "I4_1/amd (141)", "shape": "a free-standing (100) film", "atoms_in_the_bare_cut's_repeat": "Mo16N8", "nominal_thickness_nm_at_r²SCAN's_lattice": 0.85, "series": ["The (100) films of Mo2N (fcc metal with ordered N in half of its octahedral holes)"], "about": "The ballistic conductance counts the channels that are open along the current, with the atoms at rest. It's the most that this perfect periodic structure could pass, with ideal contacts, and isn't a resistivity: a real line conducts far less once it's longer than a mean free path, and roughness can scatter its surface's states most.", "method": "Plane-wave PAW DFT in VASP, in r²SCAN, PBEsol, RPBE and PBEsol+SOC, at 450 eV, with the datasets N and Mo_pv, about 15 Å of vacuum and no dipole correction. The structure is r²SCAN's, and in PBEsol and RPBE it's scaled evenly to that method's own bulk volume, without being relaxed again. PBEsol+SOC adds spin–orbit coupling to PBEsol's converged potential, without further self-consistency. The self-consistent run, which gives the work function, has a Gaussian smearing of 0.06 eV, and k-points that span 60 Å or more. In its fixed potential we took the bands and their slopes at 66 k-points in r²SCAN. Our own script then continued each level linearly across its cell of that mesh, found the chemical potential at 300 K, and averaged the number of open channels over the electrons' energies. The bulk's values are calculated likewise, along the same direction. The nominal thickness is that of a layer that holds the conductor's atoms at the bulk's mean volume for an atom. The excess energy is at 0 K, over as much of the bulk crystal as its atoms make. 1 fΩ m² is 10⁻¹⁵ Ω m², and one quantum is 77.5 µS.", "structure_found_by": "It's a flat cut through the crystal. It keeps r²SCAN's bulk lattice along its plane, in the shortest repeat. PBEsol relaxed all its atoms, both as cut and from a shaken start with no symmetry. The shaken one ended no lower, to within 8 meV, so r²SCAN then relaxed the other. Longer repeats and other packings weren't searched, so it needn't be the lowest form, and a real film might reconstruct or break up. r²SCAN's relaxation has 0.1 eV of smearing, and k-points that span 40 Å or more. With those it also tried a start with parallel moments and one with mixed signs. No moment of 0.1 μB stayed that lowers the cell by 3 meV, so the final runs start with no spin.", "tests": "Our sums gave free electrons' exact conductance within 1% in one, two and three dimensions, but they can miscount at a node or a small gap, usually upwards, unless the mesh there is very fine. Several metals' bulk conductances are within about 1% of those that a second code, our DFT code, gave by another method, and CoSi's and CuAl2's within 3%. A finer mesh moved most tested bulks' by at most about 1%. In seven films, of Cu, Ru, Mo, NiAl, MoP, CoSi and NbAs, a cutoff of 600 eV, 5 Å more vacuum, denser k-points or a finer mesh for the bands moved r²SCAN's conductance by at most 1.1%, its excess energy by 0.4% and its work function by 0.03 eV (0.7%). ", "lab_check": "The conductance hasn't been checked against measurements. The work functions missed our check, on 24 clean faces of ten elements, in films of 1.5 nm or more, against Derry, Kern and Worth's recommended values (as arXiv:1902.07811 quotes them). On average r²SCAN's were 0.28 eV (5.9%) off, PBEsol's 0.20 eV (4.2%) and RPBE's 0.41 eV (8.7%), mostly too low, where our mark was 5%. Their changes between faces were 38 to 43% off, against a mark of 35%, though about 89% had the right sign.", "results": {"r²SCAN": {"ballistic_conductance_along": {"[010]": {"in_quanta_of_2e2_over_h_per_nm_of_width": 5.9, "per_area_of_the_cross_section_per_fOhm_m2": 0.538, "the_bulk's_per_fOhm_m2": 0.922, "over_the_bulk's": 0.583, "quanta_with_the_chemical_potential_shifted_by_eV": {"-0.2": 7.88, "-0.1": 6.28, "+0.1": 6.14, "+0.2": 6.89}}, "[001]": {"in_quanta_of_2e2_over_h_per_nm_of_width": 4.61, "per_area_of_the_cross_section_per_fOhm_m2": 0.42, "the_bulk's_per_fOhm_m2": 0.853, "over_the_bulk's": 0.492, "quanta_with_the_chemical_potential_shifted_by_eV": {"-0.2": 4.94, "-0.1": 4.26, "+0.1": 4.44, "+0.2": 5.25}}}, "density_of_states_at_the_chemical_potential_per_eV_and_atom_of_the_conductor": 0.493, "the_bulk's_density_of_states": 0.662, "work_function_eV": 3.96, "excess_energy_eV_per_atom": 0.346, "excess_energy_per_nominal_surface_J_m2": 1.97}, "PBEsol": {"lengths_scaled_by": 0.9936, "ballistic_conductance_along": {"[010]": {"in_quanta_of_2e2_over_h_per_nm_of_width": 6.24, "per_area_of_the_cross_section_per_fOhm_m2": 0.572, "the_bulk's_per_fOhm_m2": 0.954, "over_the_bulk's": 0.599, "quanta_with_the_chemical_potential_shifted_by_eV": {"-0.2": 8.83, "-0.1": 6.84, "+0.1": 6.67, "+0.2": 7.24}}, "[001]": {"in_quanta_of_2e2_over_h_per_nm_of_width": 4.71, "per_area_of_the_cross_section_per_fOhm_m2": 0.432, "the_bulk's_per_fOhm_m2": 0.892, "over_the_bulk's": 0.484, "quanta_with_the_chemical_potential_shifted_by_eV": {"-0.2": 5.35, "-0.1": 4.54, "+0.1": 4.8, "+0.2": 6.1}}}, "density_of_states_at_the_chemical_potential_per_eV_and_atom_of_the_conductor": 0.549, "the_bulk's_density_of_states": 0.718, "work_function_eV": 4.09, "excess_energy_eV_per_atom": 0.382, "excess_energy_per_nominal_surface_J_m2": 2.2}, "RPBE": {"lengths_scaled_by": 1.0072, "ballistic_conductance_along": {"[010]": {"in_quanta_of_2e2_over_h_per_nm_of_width": 6.06, "per_area_of_the_cross_section_per_fOhm_m2": 0.548, "the_bulk's_per_fOhm_m2": 0.923, "over_the_bulk's": 0.594, "quanta_with_the_chemical_potential_shifted_by_eV": {"-0.2": 9.02, "-0.1": 6.74, "+0.1": 6.38, "+0.2": 7.11}}, "[001]": {"in_quanta_of_2e2_over_h_per_nm_of_width": 4.59, "per_area_of_the_cross_section_per_fOhm_m2": 0.415, "the_bulk's_per_fOhm_m2": 0.864, "over_the_bulk's": 0.481, "quanta_with_the_chemical_potential_shifted_by_eV": {"-0.2": 5.46, "-0.1": 4.38, "+0.1": 4.65, "+0.2": 5.98}}}, "density_of_states_at_the_chemical_potential_per_eV_and_atom_of_the_conductor": 0.562, "the_bulk's_density_of_states": 0.756, "work_function_eV": 3.83, "excess_energy_eV_per_atom": 0.292, "excess_energy_per_nominal_surface_J_m2": 1.64}, "PBEsol+SOC": {"lengths_scaled_by": 0.9936, "ballistic_conductance_along": {"[010]": {"in_quanta_of_2e2_over_h_per_nm_of_width": 5.95, "per_area_of_the_cross_section_per_fOhm_m2": 0.546, "the_bulk's_per_fOhm_m2": 0.941, "over_the_bulk's": 0.58, "quanta_with_the_chemical_potential_shifted_by_eV": {"-0.2": 8.16, "-0.1": 6.31, "+0.1": 6.34, "+0.2": 7.1}}, "[001]": {"in_quanta_of_2e2_over_h_per_nm_of_width": 4.37, "per_area_of_the_cross_section_per_fOhm_m2": 0.401, "the_bulk's_per_fOhm_m2": 0.878, "over_the_bulk's": 0.456, "quanta_with_the_chemical_potential_shifted_by_eV": {"-0.2": 4.57, "-0.1": 4.13, "+0.1": 4.48, "+0.2": 5.65}}}, "density_of_states_at_the_chemical_potential_per_eV_and_atom_of_the_conductor": 0.55, "the_bulk's_density_of_states": 0.723}}, "agreement_on_the_conductance_per_area": {"[010]": {"range_across_methods_as_percent_of_their_mean": 6, "it_is": "below the bulk's in every method"}, "[001]": {"range_across_methods_as_percent_of_their_mean": 8, "it_is": "below the bulk's in every method"}}, "inside_the_film": {"about": "In r²SCAN. The shares of the conductance along [010] weigh each state by its projections on the atoms' spheres, which favour d orbitals.", "layers": 4, "spacings_of_the_top_layers_in_the_bulk_and_here_A": [[2.128, 2.091], [2.128, 2.165], [2.128, 2.091]], "percent_of_the_conductance_by_layer_from_the_top": [["Mo4N2", 28.5], ["Mo4N2", 21.5], ["Mo4N2", 21.5], ["Mo4N2", 28.5]]}, "structure_in_r²SCAN": {"repeat_A": [[4.2553, 0.0, 0.0], [0.0, 7.925, 0.0]], "currents'_directions": {"[010]": [1.0, 0.0, 0.0], "[001]": [0.0, 1.0, 0.0]}, "atoms_A": [["N", 0.0, 6.079, 7.366], ["N", 2.128, 3.827, 7.366], ["Mo", 2.128, 9.715, 7.61], ["Mo", 0.0, 3.975, 7.604], ["Mo", 0.0, 8.117, 7.61], ["Mo", 2.128, 5.931, 7.604], ["N", 2.128, 1.962, 9.615], ["N", 0.0, 7.944, 9.615], ["Mo", 0.0, 5.854, 9.597], ["Mo", 2.128, 7.736, 9.641], ["Mo", 2.128, 4.052, 9.597], ["Mo", 0.0, 2.171, 9.641], ["N", 0.0, 5.925, 11.785], ["N", 2.128, 3.981, 11.785], ["Mo", 2.128, 9.817, 11.803], ["Mo", 0.0, 3.773, 11.759], ["Mo", 0.0, 8.015, 11.803], ["Mo", 2.128, 6.133, 11.759], ["N", 2.128, 2.117, 14.034], ["N", 0.0, 7.79, 14.034], ["Mo", 0.0, 5.752, 13.79], ["Mo", 2.128, 7.938, 13.796], ["Mo", 2.128, 4.154, 13.79], ["Mo", 0.0, 1.969, 13.796]]}, "run_times": ["r²SCAN relaxation of a bulk crystal, in VASP, 2 runs (6 atoms): 100 to 253 s each on 16 vCPUs (AMD EPYC).", "r²SCAN bands of a bulk crystal, in VASP (6 atoms): 854 s on 32 vCPUs (AMD EPYC).", "PBEsol relaxation of a bulk crystal, in VASP, 2 runs (6 atoms): 68 to 248 s each on 16 vCPUs (AMD EPYC).", "PBEsol bands of a bulk crystal, in VASP (6 atoms): 453 s on 32 vCPUs (AMD EPYC).", "RPBE relaxation of a bulk crystal, in VASP, 2 runs (6 atoms): 70 to 256 s each on 16 vCPUs (AMD EPYC).", "RPBE bands of a bulk crystal, in VASP (6 atoms): 467 s on 32 vCPUs (AMD EPYC).", "PBEsol bands with spin–orbit coupling of a bulk crystal, in VASP (6 atoms): 1,297 s on 32 vCPUs (AMD EPYC).", "PBEsol relaxation of a film, in VASP, 2 runs (24 atoms): 430 to 696 s each on 32 vCPUs (AMD EPYC).", "r²SCAN relaxation of a film, in VASP (24 atoms): 924 s on 32 vCPUs (AMD EPYC).", "r²SCAN single point of a film, in VASP, 2 runs (24 atoms): 702 to 1,257 s each on 32 vCPUs (AMD EPYC).", "r²SCAN bands of a film, in VASP (24 atoms): 2,420 s on 32 vCPUs (AMD EPYC).", "r²SCAN single point of a bulk crystal, in VASP (6 atoms): 500 s on 16 vCPUs (AMD EPYC).", "PBEsol bands of a film, in VASP (24 atoms): 910 s on 32 vCPUs (Intel Xeon).", "PBEsol single point of a bulk crystal, in VASP (6 atoms): 229 s on 16 vCPUs (AMD EPYC).", "RPBE bands of a film, in VASP (24 atoms): 772 s on 32 vCPUs (AMD EPYC).", "RPBE single point of a bulk crystal, in VASP (6 atoms): 113 s on 16 vCPUs (Intel Xeon).", "PBEsol bands with spin–orbit coupling of a film, in VASP (24 atoms): 2,337 s on 32 vCPUs (AMD EPYC)."]}